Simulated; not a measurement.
{"formula": "Ag2PbCl4", "space_group": "C2/m", "property": "electric field gradients and quadrupole couplings", "method": {"name": "r²SCAN+rVV10", "program": "dft", "known_error": "In our tests on 74 crystals, 83 quadrupole couplings of various elements lay typically 10% from the measured ones, and within 25% four times in five, though small ones can be far off."}, "notes": ["The gradients are for atoms at rest. Vzz is the tensor's principal value of largest size. A coupling is the size of eQVzz/h, for the isotope's tabulated quadrupole moment Q (Stone, IAEA, INDC(NDS)-0833, 2021). A site's number counts its element's sites in the structure's order.", "Spin–orbit coupling is left out, which can move the gradients at and beside Pb. In our tests it moved some heavy elements' by next to nothing, and Bi's in Bi₂Se₃ by over half.", "We haven't compared a gradient at Pb with measurement, so the known error doesn't cover it.", "The remaining notes are on the crystal's structure and ground state.", "r²SCAN+rVV10 puts Cu's and Ag's filled d levels too high, so such a compound's gap is typically 1 to 2 eV too narrow, and can close.", "With spin–orbit coupling a gap in r²SCAN+rVV10 is usually too narrow, so it needn't be nearer the real one than the gap without."], "caution": "Some of these results are doubtful; see the notes after them.", "values": {"sites": {"Ag": {"Vzz_1e21_V_per_m2": 7.89, "asymmetry": 0.41}, "Pb": {"Vzz_1e21_V_per_m2": 10.1, "asymmetry": 0.58}, "Cl1": {"Vzz_1e21_V_per_m2": -5.23, "asymmetry": 0.39, "Vzz_axis": "at 81° to its shortest bond (to Ag)", "isotope": "35Cl", "quadrupole_coupling_size_MHz": 10.3, "highest_NQR_line_MHz": 5.3}, "Cl2": {"Vzz_1e21_V_per_m2": 5.84, "asymmetry": 0.94, "Vzz_axis": "at 13° to its shortest bond (to Ag)", "isotope": "35Cl", "quadrupole_coupling_size_MHz": 11.5, "highest_NQR_line_MHz": 6.56}}}, "structure": {"cell": {"a": 11.533, "b": 4.354, "c": 7.612, "beta": 102.88}, "sites": [["Ag", "4i", 0.3726, 0, 0.442], ["Pb", "2a", 0, 0, 0], ["Cl", "4i", 0.123, 0, 0.3772], ["Cl", "4i", 0.3675, 0, 0.1101]], "relaxed_in": "r²SCAN+rVV10", "starting_structure": "a calculated one from the Alexandria database"}, "ground_state": {"method": "r²SCAN+rVV10", "program": "dft", "energy_above_hull_meV_per_atom": 62, "magnetic_order": "none"}, "notes_on_the_results": {"notes": ["By Löwdin's projections, Cl1's p orbital along the axis of Vzz holds 1.91 electrons, and the two across it 1.82 each on average; Cl2's p orbital along the axis of Vzz holds 1.80 electrons, and the two across it 1.86 each on average. These counts move charge from anions to cations, so they compare only between sites with like neighbours, and to about 0.03 electron. In our tests an imbalance of under 0.2 electron followed the gradient poorly.", "Where the asymmetry is near 1, Vzz's sign and axis say little."]}, "run_times": {"this_property": ["r²SCAN+rVV10 single point with electric field gradients (7 atoms, 225 k-points): 20 s on 4 vCPUs (Intel Xeon).", "r²SCAN+rVV10 single point (7 atoms, 225 k-points): 22 s on 4 vCPUs (Intel Xeon).", "Together these used 2.8 vCPU-minutes."]}}